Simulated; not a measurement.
{"formula": "Gd3Co2Ge4", "space_group": "C2/m", "property": "surface energy and work function", "of": {"face": "(0 0 1)", "terminations": ["half a plane of Ge, with Gd at 0.62 Å beneath it as cut", "half a plane of Ge, with Gd at 1.76 Å beneath it as cut"]}, "method": {"name": "r²SCAN on a slab", "program": "dft", "known_error": "In our r²SCAN tests on four faces of Fe and Ni, work functions were 0.25 to 1.0 eV too low, and Fe's mean surface energy matched measurement; other magnets' are untested."}, "notes": ["The slab was started in the crystal's magnetic order, and no other was tried at the face.", "The surface stress is rough: in our test on one face of a metal, it went from 0.8 to 1.9 N/m with the mesh and the thickness.", "The moments are sizes, for each element's outermost atoms, however deep those lie. Each is within a sphere whose radius is about 0.4 of its atom's shortest bond, so a change in that bond at the face changes the value by that alone.", "The cut leaves half of one plane on each side, and a face that ends in a whole plane can have very different values.", "The cut breaks 22.3 Gd–Ge (2.99 to 3.35 Å), 8.9 Gd–Gd (3.79 to 3.80 Å), 4.5 Ge–Ge (2.70 to 2.74 Å) and 2.2 Co–Ge (2.40 Å) bonds per nm², for the two new faces together.", "The slab's two sides differ, so its energy and stress are their means, and any pair of numbers is in the order of the terminations.", "The slab is bare and stoichiometric. A learned potential (PET-OMat, with Tb for Gd) chose its cut and starting positions, from which r²SCAN relaxed it, with its middle held. A reconstruction may have been missed, and no other thickness was tried.", "The remaining notes are on the crystal's structure and ground state.", "r²SCAN puts the magnetic metals Cr, Fe and Co too low in energy beside many of their compounds, so one that has been made can seem unstable, most of all where that element is among its competing phases.", "A non-collinear magnetic order, of which none was calculated, may be lower.", "r²SCAN can give a metal moments that are too large, or that the real one lacks, and can choose the wrong order."], "caution": "Some of these results are doubtful; see the notes after them.", "values": {"mean_surface_energy_J_per_m2": 1.2, "work_function_eV": [3.54, 3.58], "mean_tensile_surface_stress_averaged_over_directions_N_per_m": 1.4, "outer_atoms_move_out_from_slab_middle_A": [{"Ge": 0.02}, {"Ge": -0.33}], "moment_within_spheres_of_topmost_atoms_μB": [{"Gd": 7.13, "Co": 1.28}, {"Gd": 7.1, "Co": 1.05}], "their_moment_within_spheres_in_the_crystal_μB": [{"Gd": 7.15, "Co": 1.24}, {"Gd": 7.09, "Co": 1.24}]}, "structure": {"cell": {"a": 10.719, "b": 4.186, "c": 8.094, "beta": 107.59}, "sites": [["Gd", "2a", 0, 0, 0], ["Gd", "4i", 0.3759, 0, 0.3085], ["Co", "4i", 0.3104, 0, 0.6337], ["Ge", "4i", 0.1002, 0, 0.4007], ["Ge", "4i", 0.289, 0, 0.9201]], "relaxed_in": "r²SCAN", "starting_structure": "a calculated one from the Materials Project", "slab": {"atoms": 72, "thickness_A": 15.4, "surface_cell": {"a": 5.75, "b": 15.61, "gamma": 88.8}}}, "ground_state": {"method": "r²SCAN", "program": "dft", "energy_above_hull_meV_per_atom": 21, "magnetic_order": "antiferromagnetic"}, "notes_on_the_results": {"notes": ["Relaxing forms new Ge–Ge bonds of 2.57 Å in place of severed ones.", "It moves Ge atoms by up to 2.0 Å, so the values are of a face that has rearranged, and may no longer end as it was cut.", "Another cut of this face gives 1.15 J/m², as the mean of its two sides.", "The remaining notes are on the crystal's structure and ground state.", "In its magnetic order, a distortion shifts atoms by up to 0.01 Å, which is averaged out in the structure that is given."]}, "run_times": {"this_property": ["The learned potential PET-OMat, first guess at the structure, which DFT may not use (18 atoms): 8 s on 4 vCPUs (AMD EPYC).", "The learned potential PET-OMat, screening and relaxations of candidate slabs, 3 runs (at most 96 atoms): from 36 s (1 face) to 4.0 min (16 faces) on 16 vCPUs, summing to 5.3 min.", "r²SCAN relaxation in a fixed cell, 4 runs (spin-polarised, cell with vacuum): from 3.9 min (36 atoms, 35 k-points, 5 steps) to 17 min (54 atoms, 25 k-points, 5 steps) on 16 vCPUs (Intel Xeon), summing to 44 min.", "r²SCAN relaxation in a fixed cell (72 atoms, 21 k-points, spin-polarised, cell with vacuum, 6 steps): 12 min on 32 vCPUs (Intel Xeon).", "r²SCAN single point, 8 runs (spin-polarised): from 73 s (18 atoms, 637 k-points) to 22 min (54 atoms, 49 k-points, cell with vacuum) on 16 vCPUs, summing to 68 min.", "r²SCAN single point (72 atoms, 40 k-points, spin-polarised, cell with vacuum): 14 min on 32 vCPUs (Intel Xeon).", "Together these used 45 vCPU-hours.", "These runs were for 5 cuts of its faces together."]}}